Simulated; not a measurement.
{"formula": "LaGaSnGe", "space_group": "Pmmm", "property": "optical response and colour of a metal", "method": {"name": "r²SCAN", "program": "dft", "known_error": "In our tests on 21 metals, its reflectance near 633 nm missed the measured one by 4 percentage points in the median, but by 19 to 28 in copper, TiN and AuAl₂, and in an earlier test by 38 in VN."}, "notes": ["The spectrum is that of independent particles, without local fields or spin–orbit coupling. The free electrons' damping isn't calculated, but taken as 0.1 eV. The transitions between bands are smeared by 0.1 eV, and their lifetimes, which would smooth peaks and dips, are left out.", "A reflectance is a flat surface's at normal incidence, and the colour is that of its mirror reflection in daylight. They and ε are means over polarisations. The film is free-standing and has that mean ε, and the sunlight is AM1.5G. The sphere is far smaller than the wavelength, and a value for a range is a mean over photon energy.", "r²SCAN misplaces the f levels of La, so the transitions from or to them are unreliable.", "The lowest plasmon is taken as the first energy at which ε₁ rises through zero with an ε₂ under 2, or under 5 if that zero is sharp. The strongest peak of energy loss can lie far higher. Over 8 eV ε₁ often grazes zero, so the plasmon can be many eV wide, and another zero could have counted. Its energy hasn't been tested against measurement.", "The remaining notes are on the crystal's structure and ground state.", "r²SCAN puts grey tin, the reference for Sn, about 0.1 eV per atom too far below white tin, the metal (against the real difference in Mehl et al., arXiv:2010.07168). So a metal's formation energy can be about 0.1 eV too high for each Sn atom, as our fit to measured intermetallics also finds, with a wide scatter. That changes its energy above the hull only where elemental Sn is a competing phase."], "structure": {"cell": {"a": 4.382, "b": 4.638, "c": 4.684}, "sites": [["La", "1a", 0, 0, 0], ["Ga", "1d", 0.5, 0, 0.5], ["Sn", "1g", 0, 0.5, 0.5], ["Ge", "1f", 0.5, 0.5, 0]], "relaxed_in": "r²SCAN", "starting_structure": "a calculated one from the Alexandria database"}, "values": {"unscreened_plasma_energy_of_free_electrons_eV": 6.34, "least_unscreened_plasma_energy_over_polarisations_eV": 5.57, "polarisation_of_plasmon_and_onset": "along a", "lowest_plasmon_eV": 14.07, "interband_onset_eV": null, "reflectance_percent": {"450 nm": 66, "550 nm": 72, "633 nm": 75, "650 nm": 75}, "permittivity_at_633_nm": {"ε1": -20, "ε2": 22}, "interband_ε2": {"0.5 eV": 83, "0.75 eV": 65, "1 eV": 55, "1.25 eV": 45, "1.5 eV": 36, "2 eV": 20, "3 eV": 12, "5 eV": 6.1}, "plasmonic_quality_−ε1/ε2_at_633_nm": 0.92, "colour_CIELAB": {"L*": 88, "a*": 1, "b*": 4, "C*": 4}, "sunlight_absorbed_by_an_opaque_piece_percent": 25, "daylight_through_a_10_nm_film_percent": 20, "width_of_hyperbolic_range_eV": 0.0, "absorption_of_a_small_sphere_in_water_um2_per_um3": {"400 to 700 nm": 13, "700 to 1350 nm": 2.6}, "mean_interband_ε2_from_800_to_2500_nm": 55}, "ground_state": {"method": "r²SCAN", "program": "dft", "energy_above_hull_meV_per_atom": 148, "magnetic_order": "none"}, "notes_on_the_results": {"notes": ["The free electrons' plasma energy is 6.34 eV (6.9 along a, 5.6 along b and 6.5 along c). The plasmon is given for light polarised along a, where the crystal conducts best. With the transitions between bands, the lowest plasmon lies at 14.07 eV, where that polarisation's ε₁ rises through zero and ε₂, with the free electrons' part, is 0.24.", "For light polarised along a, the ε₂ of the transitions between bands is already over 1 at 0.3 eV, the lowest energy that is looked at, so no onset is given. A clear window, in which it stays under 1 just above the plasmon, is looked for only where the plasmon lies under 5 eV.", "At 633 nm, depending on the polarisation, it reflects 76% along a, 74% along b and 75% along c, a contrast of 2 points.", "The absorption of a small sphere of it in water has no strong, clear peak between 0.5 and 5 eV, but rises to 88 μm² per μm³ by 5 eV. The sphere's plasmon needs ε₁ near −3.5 and a small ε₂."]}, "run_times": {"this_property": ["r²SCAN single point with independent-particle optics (4 atoms, 640 k-points, 320-point k-mesh for the optics, 67 bands, k·p interpolation between the k-points): 53 s on 4 vCPUs (AMD EPYC)."]}}